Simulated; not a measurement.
{"formula": "MgSe", "space_group": "Fm-3m", "property": "point defect", "of": {"defect": "As on Se's site"}, "method": {"name": "r²SCAN supercell at one k-point, searched from several starting structures in PBEsol, corrected for its size, and set against HSE06's band edges", "program": "VASP 6.6.1, with our DFT code for the band edges and the permittivity, and pydefect 0.10.1 for the correction", "known_error": "Twenty-four acceptors' levels were 0.26 eV from measured ones on average, and mostly too deep; formation energies were 0.5 eV off for Schottky and Frenkel pairs, nearly all in halides, and a like calculation of neutral oxygen vacancies was 0.8 eV off."}, "notes": ["Aligned by the mean electrostatic potential, HSE06's valence-band top lies 0.32 eV below r²SCAN's, and its conduction-band bottom 0.11 eV below r²SCAN's, whose gap is 2.44 eV with the supercell's settings. Unless it is said below, a deep level stays put while those edges move, so its depth changes by that edge's shift.", "The remaining notes are on the crystal's structure and ground state.", "A real form can lie above another if it is made at high pressure or temperature. DFT can also misrank two forms, as r²SCAN puts rutile above anatase, and hcp Co above bcc.", "The gap in r²SCAN is typically 20 to 30% too narrow, by our tests."], "caution": "Some of these results are doubtful; see the notes after them.", "values": {"host_band_gap_eV": 2.66, "stable_charges": [3, 1, 0, -1], "further_charges_may_be_stable": true, "transition_levels": [{"charges": "+3/+1", "above_valence_band_eV": 0.33, "below_conduction_band_eV": 2.33}, {"charges": "+1/0", "above_valence_band_eV": 0.47, "below_conduction_band_eV": 2.19}, {"charges": "0/-1", "above_valence_band_eV": 0.95, "below_conduction_band_eV": 1.71}], "formation_energy_with_fermi_level_at_valence_band_top_eV": {"+3": 0.06, "+2": 0.42, "+1": 0.72, "0": 1.19, "-1": 2.13}, "formation_energy_with_fermi_level_in_mid_gap_eV": 0.8, "growth_for_these_energies": {"favours_the_defect": "most", "chemical_potentials_from_elements_at_0_K_eV": {"As": -0.06, "Se": -1.64}, "in_equilibrium_with": ["solid Mg₃As₂ from the Materials Project", "solid MgAs₄ from the Materials Project"]}, "unpaired_electrons": {"+3": 0, "+1": 0, "0": 1, "-1": 0}, "capture_of_a_carrier": {"charge_before": 0, "captures": "electron", "zero_phonon_line_eV": 1.71, "relaxation_energy_eV": 0.53, "mean_phonon_energy_meV": 34, "huang_rhys_factor": 15.8, "classical_barrier_to_nonradiative_capture_eV": 0.64, "emission_peak_if_radiative_eV": 1.17, "emission_width_at_300_K_eV": 0.42}}, "structure": {"cell": {"a": 5.473}, "sites": [["Mg", "4a", 0, 0, 0], ["Se", "4b", 0.5, 0.5, 0.5]], "relaxed_in": "r²SCAN", "starting_structure": "a measured one from the Crystallography Open Database"}, "ground_state": {"method": "r²SCAN", "program": "our DFT code", "energy_above_hull_meV_per_atom": 11, "magnetic_order": "none"}, "notes_on_the_results": {"notes": ["Charges from +3 to −1 were calculated, in a supercell of 54 atoms whose images lie 11.6 Å apart. There, at one mean-value k-point, away from Γ, VASP relaxed 16 defect structures with PBEsol, and then, with r²SCAN, the best at each charge that the defect held. A relaxation stops, often at its first step in the second functional, once it is predicted to gain under 4 meV more in the first or 8 meV in the second, and that gain is counted. One that runs out of steps may have up to 50 meV left. The size correction (after Kumagai and Oba) uses a static permittivity of 17.2.", "The level (+3/+1) takes more than one electron at once, but there the charge +2 lies 0.03 eV higher, so near that a negative U isn't shown.", "At a charge of −1, it has 6 Mg at 2.64 Å, where Se had 6 Mg at 2.74 Å. At a charge of 0, with one unpaired electron and 48% of the atoms' spin on one As, it has 6 Mg at 2.68 to 2.76 Å, where Se had 6 Mg at 2.74 Å. At a charge of +1, it has 6 Mg at 2.65 to 3.21 Å and 1 Se at 2.67 Å, where Se had 6 Mg at 2.74 Å, and lies 0.5 Å off the site. At a charge of +3, it has 2 Se at 2.46 Å and 2 Mg at 2.46 to 2.78 Å, where Se had 6 Mg at 2.74 Å (of which 4 Mg are now 3.00 to 4.47 Å away), and lies 1.6 Å off the site, and one Mg atom has moved 1.0 Å away from the defect's site.", "At a charge of 0 the defect can capture an electron from the conduction-band bottom, which frees 1.71 eV. The atoms then move, by 1.8 amu^½ Å in mass-weighted distance, and give 0.53 eV to phonons, so the emission peaks at 1.17 eV. Of that relaxation, 0.22 eV is the correction for the cell's size, mostly for the ions' polarisation beyond it. The motion and its forces are only those within the cell. By the forces that set off that motion, the phonons' mean energy is 34 meV, and so the Huang–Rhys factor is 16. That makes the band 0.32 eV wide at half its height in the cold, and 0.42 eV at 300 K. The two states' parabolas cross 0.64 eV up, which is the classical barrier to capture without light. Any error in HSE06's gap passes into these energies. Stiff modes rule the phonons' mean energy, so the Huang–Rhys factor is a lower bound. In our tests in GaN, this method's emission peaks were 0.15 to 0.9 eV too low.", "With the Fermi level less than 0.53 eV below the conduction-band bottom its energy is below zero, so it would form until it had pushed the Fermi level back.", "Only the nearest neighbours are listed, so longer bonds may be left out. HSE06 often makes so wide a gap too narrow, by a few tenths of an eV or, in the widest, by over 2 eV, so levels may lie further from one edge or both than is given, and one just inside the true gap may be missed. The edges' error also passes into the formation energies of charged states, and of those with a shallow or localised carrier.", "The remaining notes are on the crystal's structure and ground state.", "The crystal lies 11 meV per atom above another structure of this formula, one from the Materials Project in space group P6_3mc."]}, "run_times": {"this_property": ["Our DFT code, r²SCAN single point (2 atoms, 6×6×6 k-mesh): 4 s on 4 vCPUs (AMD EPYC).", "Our DFT code, HSE06 single point with band energies (2 atoms, 6×6×6 k-mesh, bands at 1 k-point): 6 s on 16 vCPUs (AMD EPYC).", "Our DFT code, r²SCAN single point with band energies (2 atoms, 432 k-points, bands at 4 k-points): 6 s on 4 vCPUs (AMD EPYC).", "Our DFT code, r²SCAN DFPT Γ-point phonons, permittivity and Born charges with their ground state (2 atoms, 6×6×6 k-mesh, further k-points of its own for the field's response): 9 s on 4 vCPUs (Intel Xeon).", "pydefect, finite-size charge corrections, 19 runs: 2 to 4 s each on 4 vCPUs (AMD EPYC), summing to 54 s.", "Its runs, timed or not, include those on the perfect crystal, and any on an element, but not those behind its hull of competing phases."]}}